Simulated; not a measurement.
{"formula": "SrBe2N2", "space_group": "I4/mcm", "property": "point defect", "of": {"defect": "interstitial Be"}, "method": {"name": "r²SCAN supercell at one k-point, searched from several starting structures in PBEsol, corrected for its size, and set against HSE06's band edges", "program": "VASP 6.6.1, with our DFT code for the band edges and the permittivity, and pydefect 0.10.1 for the correction"}, "notes": ["Charges from +2 to 0 were calculated, in a supercell of 80 atoms whose images lie 10.9 Å apart. There, at one mean-value k-point, away from Γ, VASP relaxed six defect structures with PBEsol, and then, with r²SCAN, the best at each charge that the defect held. A relaxation stops, often at its first step in the second functional, once it is predicted to gain under 4 meV more in the first or 8 meV in the second, and that gain is counted. One that runs out of steps may have up to 50 meV left. The size correction (after Kumagai and Oba) uses a static permittivity of 10.3 to 15.2 by axis.", "The remaining notes are on the crystal's structure and ground state.", "The gap in r²SCAN is typically 20 to 30% too narrow, by our tests."], "caution": "Some of these results are doubtful; see the notes after them.", "structure": {"cell": {"a": 5.598, "c": 7.564}, "sites": [["Sr", "4a", 0, 0, 0.25], ["Be", "8h", 0.127, 0.627, 0], ["N", "8h", 0.3321, 0.8321, 0]], "relaxed_in": "r²SCAN", "starting_structure": "a measured one from the Crystallography Open Database"}, "values": {"host_band_gap_eV": 3.06, "stable_charges": [2, 1, 0], "further_charges_may_be_stable": true, "transition_levels": [{"charges": "+2/+1", "above_valence_band_eV": 2.56, "below_conduction_band_eV": 0.51}, {"charges": "+1/0", "above_valence_band_eV": null, "below_conduction_band_eV": null}], "formation_energy_with_fermi_level_at_valence_band_top_eV": {"+2": -2.48, "+1": 0.08, "0": null}, "formation_energy_with_fermi_level_in_mid_gap_eV": 0.58, "growth_for_these_energies": {"favours_the_defect": "most", "chemical_potentials_from_elements_at_0_K_eV": {"Be": -0.05}, "in_equilibrium_with": ["solid Be₃N₂ from the Materials Project", "solid SrBe₁₃ from the Materials Project"]}, "opposite_growth": {"chemical_potentials_from_elements_at_0_K_eV": {"Be": -1.75}, "in_equilibrium_with": ["N₂ gas at 1000 K and 1 bar", "solid Sr₂BeN₂ (structure by analogy)"], "adds_to_formation_energy_eV": 1.7}, "unpaired_electrons": {"+2": 0, "+1": 1}, "capture_of_a_carrier": {"charge_before": 1, "captures": "hole", "zero_phonon_line_eV": 2.56, "relaxation_energy_eV": 0.52, "mean_phonon_energy_meV": 73, "huang_rhys_factor": 7.0, "classical_barrier_to_nonradiative_capture_eV": 2.03, "emission_peak_if_radiative_eV": 2.04, "emission_width_at_300_K_eV": 0.49}}, "ground_state": {"method": "r²SCAN", "program": "our DFT code", "energy_above_hull_meV_per_atom": 0, "magnetic_order": "none"}, "notes_on_the_results": {"notes": ["Aligned by the mean electrostatic potential, HSE06's valence-band top lies 0.67 eV below r²SCAN's, and its conduction-band bottom 0.07 eV above r²SCAN's, whose gap is 2.33 eV with the supercell's settings. Unless it is said below, a deep level stays put while those edges move, so its depth changes by that edge's shift.", "The level (+1/0) isn't given: a further electron may well be held like the one before it, but this method can't show how deeply. It isn't known whether the defect can turn negative.", "At a charge of +2, it has 4 N at 1.85 Å and 4 Be at 2.07 Å. At a charge of +1, with one unpaired electron, it has 4 N at 1.78 to 1.90 Å and 4 Be at 2.09 Å.", "From its element at 0 K, whatever else that would form, it costs 0.05 eV less.", "At a charge of +1 the defect can capture a hole from the valence-band top, which frees 2.56 eV. The atoms then move, by 1.7 amu^½ Å in mass-weighted distance, and give 0.52 eV to phonons, so the emission peaks at 2.04 eV. Of that relaxation, 0.13 eV is the correction for the cell's size, mostly for the ions' polarisation beyond it. The motion and its forces are only those within the cell. By the forces that set off that motion, the phonons' mean energy is 73 meV, and so the Huang–Rhys factor is 7.0. That makes the band 0.46 eV wide at half its height in the cold, and 0.49 eV at 300 K. The two states' parabolas cross 2.0 eV up, which is the classical barrier to capture without light. Any error in HSE06's gap passes into these energies. Stiff modes rule the phonons' mean energy, so the Huang–Rhys factor is a lower bound. In our tests in GaN, this method's emission peaks were 0.15 to 0.9 eV too low.", "These further numbers aren't settled. By r²SCAN's own states, at +2, +1 and 0, (+1/0) lies 0.00 eV inside the conduction band. A carrier in a wide orbital is counted from its band edge there, and moves with it from r²SCAN to HSE06. The energy of so spread an electron depends on the cell. At its one k-point, the perfect crystal's lowest empty level lies 0.39 eV above the conduction-band bottom.", "These numbers aren't settled, and are only for information. With the Fermi level at the valence-band top, the formation energy came out at 3.10 eV or less at a charge of 0. A bound isn't a run's energy, but that of the next charge with a weakly bound carrier added.", "N₂ is taken as no richer than at 1000 K and 1 bar, and all else is at 0 K. With the Fermi level less than 1.24 eV above the valence-band top its energy is below zero, so it would form until it had pushed the Fermi level back.", "Each charge's spin was chosen at a k-point that splits degenerate levels, and in PBEsol unless another came close there, so a higher one may be the true one. Only its likeliest places were calculated, so a lower one may have been missed. Only the nearest neighbours are listed, so longer bonds may be left out. HSE06 often makes so wide a gap too narrow, by a few tenths of an eV or, in the widest, by over 2 eV, so levels may lie further from one edge or both than is given, and one just inside the true gap may be missed. The edges' error also passes into the formation energies of charged states, and of those with a shallow or localised carrier."], "on_the_method": {"known_error": "This sort of defect wasn't checked systematically, but donors' levels deeper than 0.1 eV were 0.4 eV from measured ones on average, and anion vacancies' 0.6 eV; formation energies were 0.5 eV off for Schottky and Frenkel pairs, nearly all in halides, and a like calculation of neutral oxygen vacancies was 0.8 eV off."}}, "run_times": {"this_property": ["Our DFT code, r²SCAN single point (10 atoms, 75 k-points): 5 s on 4 vCPUs (Intel Xeon 6975P-C).", "Our DFT code, HSE06 single point with band energies (10 atoms, 75 k-points, bands at 6 k-points): 44 s on 16 vCPUs (AMD EPYC).", "Our DFT code, r²SCAN single point with band energies (10 atoms, 6×6×6 k-mesh, bands at 4 k-points): 7 s on 4 vCPUs (Intel Xeon 6975P-C).", "Our DFT code, r²SCAN DFPT Γ-point phonons, permittivity and Born charges with their ground state (10 atoms, 5×5×5 k-mesh, further k-points of its own for the field's response): 14 s on 16 vCPUs (AMD EPYC).", "pydefect, finite-size charge corrections, 8 runs: 2 s each on 4 vCPUs, summing to 16 s.", "Its runs, timed or not, include those on the perfect crystal, and any on an element, but not those behind its hull of competing phases."]}}